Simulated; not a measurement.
{"property": "capture of carriers at a defect's level", "host": "diamond", "formula": "C", "space_group": "Fd-3m", "defect": "N on a site of C next to Sn on a site of C", "symbol": "N_C–Sn_C", "level": "(+1/0)", "series": ["Capture at the levels of N_C–Sn_C in diamond", "Capture at the (+1/0) level of N_C in diamond, alone and with a neighbouring defect", "Capture at the (+1/0) level of Sn_C in diamond, alone and with a neighbouring defect"], "method": "Every value is calculated by DFT, and not measured, in our plane-wave PAW DFT code. Each is under its method's name: the screened hybrid HSE06; DD-r²SCAN, which is r²SCAN with a share of 1/ε∞ = 0.173 of unscreened exact exchange; the middle-range hybrid HISS; or plain r²SCAN, whose gap is too narrow. The cell has 216 sites, on r²SCAN's lattice, with a shifted 2×2×2 k-mesh and smooth cutoffs centred on 480 eV (HSE06 and HISS) and 510 eV (DD-r²SCAN and r²SCAN). Each charge's start came from a search of many sites, shapes and spins in r²SCAN and HSE06, on an earlier build. HSE06 relaxed those starts. To find two states that a downhill path joins, one charge's structure is then given the other charge and relaxed. Each method relaxed both states at those spins, and followed each along the line through the minima, with closed shells kept unpolarised. Lower electronic states were searched for at both minima's structures, and not at the other points. The points take a looser SCF tolerance than the default, which moved a test's energy by under 0.2 meV. Where the carrier leaves its orbital on the defect, the difference of the two curves is extended as a straight line. Levels have Kumagai and Oba's correction (Phys. Rev. B 89, 195205), and count from that method's own band edges. Cross-sections follow Alkauskas, Yan and Van de Walle (Phys. Rev. B 90, 075202), on each method's anharmonic curves. All take HSE06's electron–phonon coupling with the bands within 26 meV of the edge, uncorrected for the cell's charge, and a point charge's Sommerfeld factor at HSE06's harmonic mean mass. That analysis is by our own code. There is no spin–orbit coupling, dispersion term, vibrational entropy or narrowing of the gap by vibrations.", "lab_check": {"result": "This kind missed most of the marks that were set before it was compared with measurements. Only its levels passed. The figures are HSE06's, mostly for Si, Ge and GaN, and no gate oxide or silicon nitride was checked.", "levels": "Passed in HSE06 and DD-r²SCAN, and missed in the other two. 55 of 57 were found, and missed by 0.13 eV on average (10% of the gap), and by up to 0.67. DD-r²SCAN's missed by 0.13, HISS's by 0.18 and r²SCAN's by 0.28. Differences within a host missed by 0.14 eV, which is 90% of their mean size, though those over 0.2 eV had the right sign in 93% of pairs. The only three in oxides (Ga₂O₃ and ZnO) were all about 0.4 eV too shallow (34 to 71% of their depth). HSE06's gaps of GaN and AlN are 8% too narrow, and the other hybrids' 5 to 16% too wide. Oxides' gaps may be further off.", "relaxation_energies": "Missed. 20 were too large by 0.17 eV on average (53% of the measured mean), as an offset and not a factor, and the other hybrids' were larger still. In GaN about 0.07 eV of that comes from how the measured ones are defined. Changes within a host were good to 28%, and those over 0.1 eV had the right sign in 96% of pairs. Ten phonon energies were 37% too low, largely as they leave out the ions beyond the cell.", "light": "Missed. All 16 energies were too low, by 0.45 eV on average (17%; DD-r²SCAN's missed by 12% and HISS's by 11%) and by up to 1.3 in ZnO, though changes over 0.2 eV within a host all had the right sign. Ten widths in GaN were within 11% on average, but their order was unreliable.", "cross_sections": "Missed badly. 30 of 44 got a value. The 16 that release under three times their relaxation energy were off by a median factor of 10, and by up to 10⁵. The other 14 were off by a median factor of about 6,000, and by up to 10¹⁰ or more, nearly all too low, as were all 7 at attractive centres.", "barriers": "Missed. The cross-sections' own had a value for only 11, which missed by 0.02 eV on average, or as much as their size. Of the 16 classical barriers on the curves, 8 were under 0.1 eV, and the rest were 0.12 to 2.3 eV. So a high barrier or a small cross-section here doesn't show that the real capture is slow."}, "known_error": "A random sample, of 69 levels of 25 defects, was repeated in HSE06 in a cell about twice as large, at one k-point. In gaps over 2 eV the levels moved by 0.3% of the gap on average, the relaxation energies by 1.5% of their mean and the barriers by 5% of theirs. In narrower gaps those were 1.3%, 7% and 27%, the last mostly in a few cases. Cross-sections typically moved under twofold, but at worst by over 10⁵ (in Ge). By the later, fuller set of those repeats, about one in nine distances between the minima, and one in seven Huang–Rhys factors, moved by 10% or more. Searching 26 crossings in all coordinates changed their barriers by about 20% of their mean, and lowered 5 by over 0.1 eV. In a small cell, VASP's HSE06 repeated 172 sums of the two relaxation energies to 0.3% of their mean in the wider gaps, and to 0.5% in the narrower. In one more it ended in another electronic state, and was 55% higher. A barrier that rests on an extended curve is rough. Searching 61 defects again, with three times the random moves, found a lower state at 7 of their 183 stable charges (4%).", "definitions": "Q is the mass-weighted distance along the straight line from the higher charge's minimum (x = 0) to the lower's (x = 1). A charge's relaxation energy is its energy at the other's structure above its own minimum. Its phonon energy is from the cell's curvature along Q about that minimum, and its Huang–Rhys factor counts the phonons in its relaxation. A barrier on the curves is the least classical energy at which the two states meet, with the carrier at its band's edge. Tunnelling or a crossing off the line can make a real activation energy far lower, and a repulsive centre's field adds to it. Marcus's is (released − λ)²/4λ, for the mean relaxation energy λ, where the two are within twofold. A capture is inverted if it releases more than the final charge's relaxation energy. Light's energies are vertical ones, between the level and that band's edge. They're given where they lie in the gap and both charges keep the carrier on the defect, and don't show that it glows. A width is at half height, for a Gaussian. It takes one vibration along the line for all those in the cell, and so is narrower than they would give wherever soft and stiff ones both take part. A cross-section is for direct capture by many phonons alone, into one final structure, and is the coefficient over √(3kT/m), with the density-of-states mass. It leaves out capture through excited or hydrogen-like states, other vibrations, Auger capture and light, so a real one can be far larger. The carrier is taken to be in its band, though many oxides trap holes by themselves. A host's atom between the sites, with an empty site beside it, has sometimes just swung aside by about 1 Å, with its bonds whole. A small v is a vacancy.", "notes_with_values_in_HSE06_unless_they_name_another_method": ["Some of these results are doubtful; see the notes after them."], "band_gap_eV": {"HSE06": 5.3, "DD-r²SCAN": 5.59, "HISS": 6.02, "r²SCAN": 4.36}, "level_above_valence_band_eV": {"HSE06": 3.51, "DD-r²SCAN": 3.48, "HISS": 3.85, "r²SCAN": 2.84}, "distance_between_the_minima_u½Å": {"HSE06": 2.17, "DD-r²SCAN": 2.16, "HISS": 2.17, "r²SCAN": 2.15}, "longest_move_of_an_atom_Å": {"HSE06": 0.29, "DD-r²SCAN": 0.29, "HISS": 0.3, "r²SCAN": 0.29}, "states": [{"charge": 1, "net_spin_μB": 0, "structure_in_HSE06": "One Sn lies on a 4-fold site of C, with 6 C at 1.88 to 2.58 Å and 1 N at 1.91 Å. One N lies 0.34 Å from a 4-fold site of C, with 3 C at 1.50 Å and 1 Sn at 1.91 Å. Those two atoms are 1.91 Å apart.", "relaxation_energy_eV": {"HSE06": 1.71, "DD-r²SCAN": 1.7, "HISS": 1.88, "r²SCAN": 1.55}, "phonon_energy_meV": {"HSE06": 78, "DD-r²SCAN": 78, "HISS": 83, "r²SCAN": 75}, "Huang_Rhys_factor": {"HSE06": 22.0, "DD-r²SCAN": 22.0, "HISS": 23.0, "r²SCAN": 21.0}}, {"charge": 0, "net_spin_μB": 1, "structure_in_HSE06": "One Sn lies on a 4-fold site of C, with 1 N at 1.85 Å and 3 C at 1.88 to 1.92 Å. One N lies 0.47 Å from a 4-fold site of C, with 2 C at 1.41 Å and 1 Sn at 1.85 Å. Those two atoms are 1.85 Å apart.", "relaxation_energy_eV": {"HSE06": 1.26, "DD-r²SCAN": 1.42, "HISS": 1.64, "r²SCAN": 1.15}, "phonon_energy_meV": {"HSE06": 60, "DD-r²SCAN": 62, "HISS": 64, "r²SCAN": 60}, "Huang_Rhys_factor": {"HSE06": 21.0, "DD-r²SCAN": 23.0, "HISS": 26.0, "r²SCAN": 19.0}}], "electron_capture": {"reaction": "N_C–Sn_C(+1) + e⁻ → N_C–Sn_C(0)", "centre": "attractive", "energy_released_eV": {"HSE06": 1.79, "DD-r²SCAN": 2.1, "HISS": 2.17, "r²SCAN": 1.52}, "barrier_on_the_curves_eV": {"HSE06": "not found, as the level stops moving", "DD-r²SCAN": "not found, as the level stops moving", "HISS": "not found, as the level stops moving", "r²SCAN": "not found, as the level stops moving"}, "Marcus's_barrier_eV": {"HSE06": 0.02, "DD-r²SCAN": 0.05, "HISS": 0.02, "r²SCAN": 0.01}, "emitted_light_eV": {"HSE06": 0.52, "DD-r²SCAN": 0.68, "HISS": 0.52, "r²SCAN": 0.37}, "absorbed_light_that_frees_the_carrier_eV": {"HSE06": 3.49, "DD-r²SCAN": 3.8, "HISS": 4.04, "r²SCAN": 3.07}, "no_cross_section": "The curves give none."}, "hole_capture": {"reaction": "N_C–Sn_C(0) + h⁺ → N_C–Sn_C(+1)", "centre": "neutral", "energy_released_eV": {"HSE06": 3.51, "DD-r²SCAN": 3.48, "HISS": 3.85, "r²SCAN": 2.84}, "barrier_on_the_curves_eV": {"HSE06": "not found, as the level stops moving", "DD-r²SCAN": "not found, as the level stops moving", "HISS": "not found, as the level stops moving", "r²SCAN": "not found, as the level stops moving"}, "Marcus's_barrier_eV": {"HSE06": 0.69, "DD-r²SCAN": 0.59, "HISS": 0.62, "r²SCAN": 0.41}, "emitted_light_eV": {"HSE06": 1.8, "DD-r²SCAN": 1.79, "HISS": 1.98, "r²SCAN": 1.29}, "its_width_at_0_K_eV": {"HSE06": 0.52, "DD-r²SCAN": 0.51, "HISS": 0.54, "r²SCAN": 0.48}, "absorbed_light_that_frees_the_carrier_eV": {"HSE06": 4.77, "DD-r²SCAN": 4.91, "HISS": 5.5, "r²SCAN": 3.99}, "no_cross_section": "The curves give none."}, "agreement_between_methods": {"the_level_lies": {"in the gap's upper half": "HSE06, DD-r²SCAN, HISS and r²SCAN"}, "the_electron's_capture_is": {"inverted": "HSE06, DD-r²SCAN, HISS and r²SCAN"}, "the_hole's_capture_is": {"inverted": "HSE06, DD-r²SCAN, HISS and r²SCAN"}, "range_of_λ_among_the_hybrids_as_percent_of_its_mean": 17}, "atoms_in_HSE06": {"orbital_that_takes_the_carrier": "By Löwdin's projections at x = 0.5 and one k-point, which can make like atoms differ, it has 42% on C3 (mostly p) and 24% on N1 (mostly p), and 6% on the half of the atoms that is furthest from the defect.", "bonds_and_near_distances_that_change_most_Å_from_+1_to_0": ["C3–N1 1.505 → 2.014", "C9–Sn1 2.575 → 2.688", "C1–N1 1.505 → 1.410", "C2–N1 1.505 → 1.410", "C3–C7 1.570 → 1.491", "C3–C8 1.570 → 1.491"], "columns": "atom | place at x = 0, in Å from the defect's middle | move to x = 1, in Å | moments at x = 0 and 1, in μB", "nearest_atoms": ["Sn1 | 0.55 -0.55 0.55 | -0.09 0.02 -0.09 | 0.00 0.03", "N1 | -0.55 0.55 -0.55 | 0.10 0.25 0.10 | 0.00 0.19", "C1 | -1.30 1.30 0.51 | 0.04 0.09 0.03 | 0.00 0.01", "C2 | 0.51 1.30 -1.30 | 0.03 0.09 0.04 | 0.00 0.01", "C3 | -1.30 -0.51 -1.30 | -0.07 -0.21 -0.07 | 0.00 0.44", "C4 | 1.61 -1.62 -0.57 | -0.01 0.00 0.01 | 0.00 0.00", "C5 | 1.61 0.57 1.62 | -0.03 -0.03 -0.03 | 0.00 0.00", "C6 | -0.57 -1.62 1.61 | 0.01 0.00 -0.01 | 0.00 0.00", "C7 | -0.35 -1.42 -2.15 | -0.01 -0.06 -0.02 | 0.00 0.03", "C8 | -2.15 -1.42 -0.35 | -0.02 -0.06 -0.01 | 0.00 0.03", "C9 | 2.37 -0.51 2.37 | -0.01 0.00 -0.01 | 0.00 0.00"]}, "curves_in_HSE06": {"columns": "x | Q in u½Å | the cell's energy in eV above its own minimum, of N_C–Sn_C(+1) | of N_C–Sn_C(0). Brackets mark a point that the curve leaves out, as one charge's electrons are changing their state there or before it, and a dash one that wasn't obtained.", "points": ["-0.67 | -1.44 | 2.659 | (3.867)", "-0.53 | -1.14 | 1.449 | (2.699)", "-0.37 | -0.81 | 0.637 | (1.923)", "-0.24 | -0.52 | 0.229 | (1.532)", "0.00 | 0.00 | 0.000 | (1.263)", "0.25 | 0.54 | 0.171 | (1.026)", "0.50 | 1.08 | 0.573 | 0.521", "0.75 | 1.63 | 1.100 | 0.132", "1.00 | 2.17 | 1.706 | 0.000", "1.26 | 2.73 | 2.394 | 0.131", "1.55 | 3.37 | 3.280 | 0.585", "1.87 | 4.05 | 4.352 | 1.389", "2.20 | 4.77 | 5.695 | 2.593"]}, "host_crystal": {"primitive_cell_Å": ["0.0000 1.7799 -1.7799", "-1.7799 -1.7799 0.0000", "0.0000 1.7799 1.7799"], "supercell_matrix": [[-3, 0, 3], [-3, 0, -3], [-3, -6, -3]], "nearest_image_Å": 10.7, "means_over_directions_in_r²SCAN": {"optical_permittivity": 5.78, "static_permittivity": 5.78}, "masses_of_one_band_and_valley_in_HSE06": {"electron": {"density_of_states": 0.48, "harmonic_mean": 0.37}, "hole": {"density_of_states": 0.61, "harmonic_mean": 0.33}}}, "notes_on_the_results": {"notes_with_values_in_HSE06_unless_they_name_another_method": ["In HSE06, DD-r²SCAN, HISS and r²SCAN the level stops moving along the line before it reaches the conduction band. An excited state, which an extended curve may follow, or other motions could still take it there, so this doesn't show that electrons are captured slowly.", "In HSE06, DD-r²SCAN, HISS and r²SCAN the level stops moving along the line before it reaches the valence band. An excited state, which an extended curve may follow, or other motions could still take it there, so this doesn't show that holes are captured slowly.", "In HSE06, DD-r²SCAN and HISS the carrier changes its orbital on the defect between the minima. The curves keep to one orbital, so barriers beyond that change are less sure.", "In r²SCAN the carrier moves to other atoms on the way to the conduction band, and the curves follow it. Its first orbital might still reach the band."]}, "run_times": ["HSE06 relaxation and search for lower electronic states in our DFT code, 3 runs (216 atoms): 28 to 37 s each on one H100.", "HSE06 in our DFT code: both charges' relaxations, the points of both curves, and the searches for lower electronic states (216 atoms): 242 s on one H100.", "HSE06 relaxation of the perfect supercell, and band edges in the primitive cell, in our DFT code (216 atoms): 11 s on one H200.", "HSE06 electron–phonon couplings with the band edges in our DFT code (216 atoms): 147 s on one H100.", "DD-r²SCAN in our DFT code: both charges' relaxations, the points of both curves, and the searches for lower electronic states (216 atoms): 338 s on one H100.", "DD-r²SCAN relaxation of the perfect supercell, and band edges in the primitive cell, in our DFT code (216 atoms): 16 s on one H200.", "HISS in our DFT code: both charges' relaxations, the points of both curves, and the searches for lower electronic states (216 atoms): 266 s on one H100.", "HISS relaxation of the perfect supercell, and band edges in the primitive cell, in our DFT code (216 atoms): 32 s on one H200.", "r²SCAN in our DFT code: both charges' relaxations, the points of both curves, and the searches for lower electronic states (216 atoms): 1,925 s on 32 vCPUs (AMD EPYC 9755).", "r²SCAN relaxation of the perfect supercell, and band edges in the primitive cell, in our DFT code (216 atoms): 22 s on 32 vCPUs (AMD EPYC)."]}